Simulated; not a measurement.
{"formula": "Mg3Mn4S8", "space_group": "C2/m", "property": "band gap", "method": {"name": "HSE06, without phonons or spin–orbit coupling", "program": "dft", "known_error": "In our tests HSE06 and r²SCAN disagreed on which magnets are half-metals, as on Co₂MnSi and Co₂FeSi, and we have no test of one spin's gap against measurement."}, "notes": ["HSE06 exaggerates a metal's splitting of the spins, and can make a half-metal of one that really has no such gap, or no moments.", "The calculation keeps the crystal's symmetry, so it could miss a gap that needs orbitals or charges to order, or atoms to pair.", "The remaining notes are on the crystal's structure and ground state.", "Without a U, r²SCAN can turn an insulating sulfide or selenide with moments into a metal, as r²SCAN did GaV₄S₈ in our tests, though most such metals had no gap in HSE06 either.", "r²SCAN can give a metal moments that are too large, or that the real one lacks, and can choose the wrong order."], "caution": "The crystal's structure or ground state is in some doubt; see the notes after the results.", "values": {"band_gap_eV": 0.0, "gap_of_one_spin_eV": 2.43}, "structure": {"cell": {"a": 10.265, "b": 10.258, "c": 7.263, "beta": 134.92}, "sites": [["Mg", "2a", 0, 0, 0], ["Mg", "4e", 0.25, 0.25, 0], ["Mn", "2b", 0, 0.5, 0], ["Mn", "2d", 0, 0.5, 0.5], ["Mn", "4f", 0.25, 0.25, 0.5], ["S", "4g", 0, 0.2501, 0], ["S", "4h", 0, 0.2603, 0.5], ["S", "4i", 0.2609, 0, 0.4998], ["S", "4i", 0.2678, 0, 0.0342]], "relaxed_in": "r²SCAN", "starting_structure": "a calculated one from the Alexandria database"}, "ground_state": {"method": "r²SCAN", "program": "dft", "energy_above_hull_meV_per_atom": 34, "band_gap_eV": 0.0, "magnetic_order": "ferrimagnetic", "kind_of_order_is_decided_in_this_method": false}, "notes_on_the_results": {"notes": ["It is a half-metal in HSE06: the minority spin has a gap of 2.43 eV, with the Fermi level about 0.6 eV above the gap's lower edge.", "In r²SCAN it is a half-metal too.", "The remaining notes are on the crystal's structure and ground state.", "The magnetic order is undecided, since the lowest states are too close to rank with confidence."]}, "run_times": {"this_property": ["HSE06 single point with band energies, 2 runs (15 atoms, 60 k-points, bands at 9 k-points, spin-polarised): 82 to 97 s each on 16 vCPUs (AMD EPYC).", "PBEsol+U single point, 2 runs (15 atoms, 2×2×2 k-mesh, spin-polarised): 7 to 9 s each on 4 vCPUs (AMD EPYC).", "PBEsol+U search for the lowest filling of the orbitals (15 atoms, 2×2×2 k-mesh, spin-polarised, light settings): 8 s on 4 vCPUs (AMD EPYC).", "Together these used 49 vCPU-minutes."]}}